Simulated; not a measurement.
{"film": "amorphous In₂O₃", "guest": "W", "method": "Plane-wave PAW DFT in our DFT code, at Γ, in fixed periodic cells with one added atom of the guest. Many starts were proposed by a learned potential, and r²SCAN found every structure here, with a cutoff of 330 eV, coarse grids and a held total spin. Energies are single points at those structures, with a free spin and the program's search for lower electronic states, in r²SCAN, r²SCAN+rVV10 and PBEsol at 570 eV, and in HSE06 and DD-PBE0 at 510 eV. (The cutoffs are smooth, and the program's warnings quote their upper ends, 10% higher.) Another method may prefer another site, spin or path than r²SCAN's. DD-PBE0 is PBE0 with 1/ε∞ of exact exchange, here 0.23. A full shell with a wide gap was tested for a magnetic state only in r²SCAN. There is no spin–orbit coupling, and no thermal or zero-point term. A cell's highest filled and lowest empty Kohn–Sham levels are given where they lie at the guest, shifted for its images, which can put them outside the gap.", "cells": "The film is modelled by 6 periodic cells, with no surface, which were chosen from 8 for a low energy and a wide gap. First the learned potential PET-MAD-S 1.6 quenched them from the melt at a median rate of about 60 K/ps, with springs to keep hot anions from pairing. r²SCAN, in an earlier build of our DFT code, then aged each by keeping whichever of over 100 local disturbances lowered it, and r²SCAN+rVV10 relaxed it to zero stress. This record uses 2 of them.", "check_against_measurements": "We found no measured energy of solution or charge level to check these against. Ten ions' bonds in silica, two silicate glasses and As₂Se₃ were a mean of 3.7% from those in X-ray absorption, and mostly too long, which missed our mark of 3%. The measured ions have compensating charges nearby, which these lack, and six are in a glass of another composition.", "known_errors": "Cells scatter by a median 0.14 eV, and in 10 trials another seed's first search moved the stablest energy by a mean of 0.15 eV (each about 6% of a typical one), and at worst by 0.65 eV. In cells four times as large, 9 energies at charge +1 moved by a mean of 0.02 eV (about 1%), 16 at +2 by 0.10 eV (2%), and 10 at higher charges by 0.25 eV (5%), and at worst by 0.53 eV. About a tenth of charged sites have a potential that is centred away from the guest, and can be further off. VASP's r²SCAN, at the same structures, differed from 21 energies of solution by a mean of 0.04 eV (1.5%). A search twice as hard found a site over 0.1 eV lower for 16 of 81 charges, and ended that much higher for 3. Real films have rarer and deeper sites, and other defects, than a few small cells do, and their density may differ.", "film_alone": {"atoms_in_a_cell": {"In": 42, "O": 63}, "density_g_per_cm3": 7.13, "r²SCAN_permittivity_at_Γ_as_a_median_of_three_cells": {"static": 15.25, "optical": 4.4}, "gap_at_Γ_eV": {"r²SCAN": 1.14, "r²SCAN+rVV10": 1.1, "PBEsol": 0.56, "HSE06": 2.1, "DD-PBE0": 2.64}}, "definitions": "An energy of solution is that of moving one atom from its own crystal (bcc W, relaxed in each semilocal method on a dense mesh), or from the vacuum, to the lowest site found in a cell. Any electrons go to or from the middle of that method's gap. A real contact sets another Fermi level, and each eV higher adds the charge × 1 eV, so a negative energy needn't mean that the metal dissolves. A charge is the whole cell's, and needn't be the guest's oxidation state. Its images are corrected by Kumagai and Oba's scheme. Charges from 0 to +6 were tried. A learned potential relaxed over 100 starts in a cell, in its voids and its bonds, and at each charge r²SCAN relaxed the lowest few and some others. In cell 2 r²SCAN also started from low sites found there for Mo. The guest replaces no atom, so a slow reaction with the film could end lower. A charge has values only if r²SCAN leaves no loose electron, hole or spin in the film in at least half of the cells, though the film's own bonds may take up or give a pair of electrons. A level under 0 or over the gap lies in a band. Two of the film's atoms count as bonded up to 0.33 Å over their covalent radii's sum, unless both are Si, Ge, B or P and they share two or more N, O or C neighbours. A bond is listed as broken or made only if their distance also changes by over 0.5 Å, and a metal's contacts with metals, Si or Ge aren't listed.", "references'_moments_μB": {"the_free_atom": 6.0}, "methods_agree_on": {"the_sign_from_its_crystal": true, "the_sign_from_the_free_atom": true}, "charges_with_no_value": {"0": "In r²SCAN an electron lies in the film, away from the guest, in most or all of the cells.", "+1": "In r²SCAN an electron lies in the film, away from the guest, in most or all of the cells.", "+2": "In r²SCAN an electron lies in the film, away from the guest, in most or all of the cells.", "+3": "In r²SCAN an electron lies in the film, away from the guest, in most or all of the cells.", "+4": "In r²SCAN an electron lies in the film, away from the guest, in most or all of the cells.", "+5": "In r²SCAN an electron lies in the film, away from the guest, in most or all of the cells."}, "doubts": ["Some of these results are doubtful; see the notes after them."], "notes_on_the_results": {"doubts": ["The search found the cell lower at mid-gap at charge +4 and +5, which has no value."]}, "run_times": ["the guest's starting places, by geometry alone, 2 runs: 6 to 15 s each on 4 vCPUs (AMD EPYC 9755, Intel Xeon).", "relaxations with a learned potential, and not DFT, 28 runs (106 atoms): 5 to 34 s each on one shared H100.", "relaxations at each charge, in r²SCAN at the searches' cutoff, in our DFT code, 2 runs (106 atoms): 84 to 92 s each on one H100.", "relaxations at each charge, in r²SCAN at the searches' cutoff, in our DFT code, 3 runs (106 atoms): 1 to 54 s each on 4 vCPUs (AMD EPYC 9755).", "single points in r²SCAN, then r²SCAN+rVV10, then PBEsol, with the search for lower states, in our DFT code, 4 runs (105 to 106 atoms): 98 to 235 s each on 8 vCPUs (AMD EPYC, AMD EPYC 9755).", "single points in HSE06, then DD-PBE0, with the search for lower states, in our DFT code, 2 runs (105 atoms): 24 to 28 s each on one H200.", "relaxations of the film with the guest taken out, in r²SCAN at the searches' cutoff, in our DFT code, 2 runs (105 atoms): 110 to 346 s each on 4 vCPUs (AMD EPYC 9755).", "single points in r²SCAN, with the search for lower states, in our DFT code, 2 runs (105 atoms): 50 to 56 s each on 8 vCPUs (AMD EPYC 9755).", "single points in HSE06, then DD-PBE0, with the search for lower states, in our DFT code, 2 runs (106 atoms): 36 to 37 s each on one H100.", "the free atom in r²SCAN, in our DFT code (1 atoms): 44 s on 8 vCPUs (AMD EPYC).", "the free atom in r²SCAN+rVV10, in our DFT code (1 atoms): 45 s on 8 vCPUs (AMD EPYC).", "the free atom in PBEsol, in our DFT code (1 atoms): 18 s on 8 vCPUs (AMD EPYC).", "the free atom in HSE06, in our DFT code (1 atoms): 46 s on 8 vCPUs (AMD EPYC).", "the free atom in DD-PBE0, in our DFT code (1 atoms): 110 s on 8 vCPUs (AMD EPYC).", "the guest's own crystal, relaxed in r²SCAN, in our DFT code (1 atoms): 10 s on 8 vCPUs (AMD EPYC).", "the guest's own crystal, relaxed in r²SCAN+rVV10, in our DFT code (1 atoms): 9 s on 8 vCPUs (AMD EPYC).", "the guest's own crystal, relaxed in PBEsol, in our DFT code (1 atoms): 8 s on 8 vCPUs (AMD EPYC)."]}